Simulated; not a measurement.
{"formula": "C10H7Br3N2O", "space_group": "P-1", "property": "orbital make-up of the electronic states", "method": {"name": "r²SCAN+rVV10, with Löwdin's projections of the states", "program": "our DFT code", "known_error": "In our tests on 61 crystals, our DFT code and VASP agreed within 0.05 eV on a centre and 1 point on a share nine times in ten, but another choice of orbitals often changes a share by 10 to 60% of itself, and typically moves a centre by 0.1 eV, or by 0.3 for an early metal's d and 0.7 for a metal's p."}, "notes": ["Our DFT code projects the states on free atoms' orbitals, made orthogonal by Löwdin's method, and our own script averages over energy, so counts and shares are approximate.", "A shell's centre is the mean energy of the middle 80% of its filled states, over all its element's atoms, and its marks are the means around their 10% and 90% points. Its count includes its share of the bonds, so a formally empty shell has one too.", "Energies are from the valence-band top, and states are counted down to −12 eV. A shell may have gaps between its marks, so its centre is a mean and needn't be a level. Weight in a distant band can pull a mark far out, and the centre too.", "The shares of the highest filled and the lowest empty state are means over any states that are degenerate with them. Those within 0.3 eV can differ, since a flatter band nearby can outweigh that state.", "The rest of the states lies in shells that aren't named, such as most elements' outer s, or in no orbital, as between the atoms.", "These states are calculated without spin–orbit coupling, which would split Br 4p.", "The remaining notes are on the crystal's structure and ground state.", "In a crystal of molecules, the gap in r²SCAN+rVV10 was typically 35 to 45% narrower than by G₀W₀ in our tests."], "caution": "Some of these results are doubtful; see the notes after them.", "structure": {"cell": {"a": 7.353, "b": 7.694, "c": 10.259, "alpha": 100.14, "beta": 92.89, "gamma": 95.28}, "sites": [["C", "2i", 0.0332, 0.1695, 0.3677], ["C", "2i", 0.0704, 0.5166, 0.2623], ["C", "2i", 0.1054, 0.1838, 0.2365], ["C", "2i", 0.1217, 0.3478, 0.1908], ["C", "2i", 0.2175, 0.0396, 0.0489], ["C", "2i", 0.2403, 0.197, 0.9958], ["C", "2i", 0.2683, 0.8818, 0.9741], ["C", "2i", 0.3148, 0.2002, 0.8734], ["C", "2i", 0.3379, 0.8873, 0.8532], ["C", "2i", 0.3635, 0.0449, 0.8018], ["H", "2i", 0.0098, 0.9685, 0.6295], ["H", "2i", 0.0201, 0.4994, 0.6598], ["H", "2i", 0.015, 0.5957, 0.1949], ["H", "2i", 0.074, 0.7465, 0.6025], ["H", "2i", 0.2519, 0.7615, 0.0151], ["H", "2i", 0.3352, 0.3249, 0.8385], ["H", "2i", 0.4235, 0.0434, 0.7075], ["O", "2i", 0.2096, 0.4952, 0.0254], ["N", "2i", 0.15, 0.034, 0.1686], ["N", "2i", 0.1895, 0.3523, 0.0702], ["Br", "2i", 0.2324, 0.2416, 0.5095], ["Br", "2i", 0.2882, 0.671, 0.3564], ["Br", "2i", 0.4051, 0.6764, 0.7499]], "relaxed_in": "r²SCAN+rVV10", "starting_structure": "a measured one from the Crystallography Open Database"}, "values": {"filled_shells": {"C 2p": {"electrons_per_atom": 2.7, "centre_eV": -5.09, "lower_mark_eV": -9.4, "upper_mark_eV": -1.1}, "H 1s": {"electrons_per_atom": 0.7, "centre_eV": -5.8, "lower_mark_eV": -10.0, "upper_mark_eV": -3.0}, "O 2p": {"electrons_per_atom": 4.5, "centre_eV": -2.63, "lower_mark_eV": -7.5, "upper_mark_eV": -0.3}, "N 2p": {"electrons_per_atom": 2.9, "centre_eV": -4.87, "lower_mark_eV": -9.6, "upper_mark_eV": -0.7}, "Br 4p": {"electrons_per_atom": 5.1, "centre_eV": -1.88, "lower_mark_eV": -4.9, "upper_mark_eV": -0.6}}, "shares_within_0.3_eV_of_the_valence_band_top_percent": {"C 2p": 42, "O 2p": 28, "N 2p": 17, "Br 4p": 11, "the rest": 1}, "shares_within_0.3_eV_of_the_conduction_band_bottom_percent": {"C 2p": 43, "N 2p": 31, "O 2p": 13, "Br 4p": 8, "the rest": 4}, "shares_of_the_highest_filled_state_percent": {"C 2p": 47, "O 2p": 25, "N 2p": 15, "Br 4p": 11, "the rest": 1}, "shares_of_the_lowest_empty_state_percent": {"C 2p": 45, "N 2p": 29, "O 2p": 12, "Br 4p": 9, "H 1s": 1, "the rest": 5}}, "ground_state": {"method": "r²SCAN+rVV10", "program": "our DFT code", "energy_above_hull_meV_per_atom": 366, "magnetic_order": "none"}, "notes_on_the_results": {"notes": ["What a shell has below the lowest energy that is counted, as in the 2s bands of N, O and F, is left out, so its count can be short. That limit may run through a band here, so the marks and centres of H 1s may depend on it."]}, "run_times": {"this_property": ["Our DFT code, r²SCAN+rVV10 single point with density of states (46 atoms, 48 k-points, 384-point k-mesh for the density of states): 2.8 min on 16 vCPUs (Intel Xeon)."]}}